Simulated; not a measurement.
{"formula": "LaRh2IrB", "space_group": "P4/mmm", "property": "relaxed structure and formation energy", "method": {"name": "r²SCAN", "program": "our DFT code", "known_error": "On alloys and other crystals with few anions or none in our tests, it missed measured formation enthalpies by 0.05 eV per atom and volumes by 1.5% on average. Its competing phases and elements may have used any of our builds. Put on one zero, their energies agreed within 0.13 meV per atom in nine of ten, but about one magnetic run in fifty ended in another state."}, "notes": ["A learned potential took the relaxation's first steps, and DFT finished it. No distortion of lower symmetry was looked for, except any that an order of spins or orbitals brings, so the crystal may be unstable against one.", "The values with spin–orbit coupling rest on a further run, with no atom moved and the spins started along c. All the others leave it out. In our tests on six compounds, our DFT code and VASP differed by 0.01 eV per atom on average in the coupling's effect on the formation energy.", "The hull is built from a list of measured and predicted phases of these elements, in the same method. Most of those were relaxed by a learned potential and then loosely by DFT, which in a few left the potential's cell as it was.", "In our tests the cohesive energies of 22 transition metals missed by 0.4 eV per atom on average, and a compound carries its elements' errors in proportion.", "The states at the Fermi level are averaged over about 0.1 eV.", "The formation energy is relative to double hcp La, fcc Rh, fcc Ir and α-rhombohedral B.", "Our list of phases has no other structure of this formula, so none was compared."], "caution": "Some of these results are doubtful; see the notes after them.", "values": {"formation_energy_eV_per_atom": -0.677, "energy_above_hull_meV_per_atom": 44, "cohesive_energy_eV_per_atom": 6.3, "band_gap_eV": 0.0, "states_at_fermi_level_per_eV_per_atom": 0.61, "unenhanced_sommerfeld_coefficient_mJ_per_K2_per_mol_of_atoms": 1.45, "density_g_per_cm3": 11.68, "volume_Å3_per_atom": 15.58, "magnetic_order": "ferromagnetic", "kind_of_order_is_decided_in_this_method": false, "net_moment_μB_per_formula_unit": 0.43, "formation_energy_with_spin_orbit_eV_per_atom": -0.666, "band_gap_with_spin_orbit_eV": 0.0, "dimensions_of_bonding": 3, "is_polar": false, "nearest_neighbours_Å": {"Ir–B": 2.11, "Rh–B": 2.15, "La–Rh": 3.01}, "neighbours": {"La": "8 Rh at 3.01 Å and 4 Ir at 3.04 Å [cuboctahedron]", "Rh": "2 B at 2.15 Å (180° apart), 4 La at 3.01 Å, 4 Ir at 3.01 Å and 4 Rh at 3.04 Å", "Ir": "2 B at 2.11 Å (180° apart), 8 Rh at 3.01 Å and 4 La at 3.04 Å", "B": "2 Ir at 2.11 Å and 4 Rh at 2.15 Å [BIr₂Rh₄ octahedron]"}, "lowest_mixture_of_other_formulas": [{"formula": "La2Rh9B6", "space_group": "P6/mmm", "share_of_atoms": 0.408, "formation_energy_eV_per_atom": -0.709, "structure_is_from": "the Materials Project"}, {"formula": "LaRh3B", "space_group": "Pm-3m", "share_of_atoms": 0.28, "formation_energy_eV_per_atom": -0.733, "structure_is_from": "the Materials Project"}, {"formula": "LaIr2", "space_group": "Fd-3m", "share_of_atoms": 0.216, "formation_energy_eV_per_atom": -0.781, "structure_is_from": "the Materials Project"}, {"formula": "La3Rh2Ir7", "space_group": "R-3m", "share_of_atoms": 0.096, "formation_energy_eV_per_atom": -0.608, "structure_is_from": "Alexandria"}], "energy_above_that_mixture_meV_per_atom": 44}, "structure": {"cell": {"a": 4.299, "c": 4.214}, "sites": [["La", "1a", 0, 0, 0], ["Rh", "2e", 0, 0.5, 0.5], ["Ir", "1c", 0.5, 0.5, 0], ["B", "1d", 0.5, 0.5, 0.5]], "relaxed_in": "r²SCAN", "before_relaxation": {"source": "a calculated one from the Alexandria database", "space_group": "P4/mmm", "cell": {"a": 4.321, "c": 4.247}, "sites": [["La", "1a", 0, 0, 0], ["Rh", "2e", 0, 0.5, 0.5], ["Ir", "1c", 0.5, 0.5, 0], ["B", "1d", 0.5, 0.5, 0.5]]}}, "notes_on_the_results": {"notes": ["The magnetic order is undecided, since the lowest states are too close to rank with confidence. DFT often gives a metal weak moments that the real one lacks, so this one's may not be real.", "Its states at the Fermi level have no value with spin–orbit coupling, since the ground state and the further runs with it and without it don't all have the same net moment, which may or may not be the coupling's doing.", "The moments vanish in a run with spin–orbit coupling, so the magnetic order that is given may exist only without it."]}, "run_times": {"relaxation_and_ground_state": ["The learned potential PET-MAD, first guess at the structure, which DFT may not use (5 atoms): 10 s on 4 vCPUs (AMD EPYC).", "Our DFT code, r²SCAN single point, 10 runs: from 6 s (5 atoms, 384 k-points, light settings) to 41 s (10 atoms, 192 k-points, spin-polarised, light settings) on 4 vCPUs (AMD EPYC), summing to 3.4 min.", "Our DFT code, r²SCAN relaxation (5 atoms, 432 k-points, spin-polarised, 4 steps): 14 s on 4 vCPUs (AMD EPYC).", "Our DFT code, r²SCAN single point with band energies (5 atoms, 1,024 k-points, bands at 258 k-points, spin-polarised): 11 s on 16 vCPUs (AMD EPYC).", "Our DFT code, r²SCAN single point with density of states, 2 runs (5 atoms, 250 k-points, 2,000-point k-mesh for the density of states, spin-polarised): 20 to 23 s each on 4 vCPUs (AMD EPYC).", "Our DFT code, r²SCAN+SOC single point with density of states (5 atoms, 250 k-points, 2,000-point k-mesh for the density of states): 17 s on 16 vCPUs (AMD EPYC).", "Together these used 26 vCPU-minutes."]}}